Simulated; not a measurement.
{"formula": "LaCu0.375Ga0.625O3", "space_group": "R-3c", "property": "random alloy", "of": {"alloy": "LaCu1-xGaxO3", "x": 0.625}, "method": {"name": "r²SCAN on a special quasirandom cell of 80 atoms, at 0 K and without the entropy of mixing; the gap is HSE06's without spin–orbit coupling, from that cell's highest filled level to its lowest empty one", "program": "The DFT code, and icet 4.0 for the arrangement", "known_error": "In our tests on nine magnetic oxides of copper, HSE06's gap was always wider than the measured one, by 1.4 eV on average."}, "notes": ["The gap is that of one small arrangement, whose outermost levels may lie on a few atoms, so it can differ in a larger cell.", "Without a U, r²SCAN's gap in a compound with moments on an open d shell can be several times too narrow, or missing.", "HSE06 can hold up the moments of an open d shell, and open a false gap in a compound that is really a metal, or make a real gap far too wide.", "r²SCAN can choose the wrong magnetic order for an end member, or give one to a crystal that really has none.", "The distances are means over each shared site's 6 nearest atoms in the structure that is given, and leave out any bond that the cell has formed since.", "The formation energy is relative to double hcp La, fcc Cu, α-Ga and O₂ molecules."], "caution": "Some of these results are doubtful; see the notes after them.", "values": {"band_gap_eV": 2.01, "mixing_energy_meV_per_atom": 15.3, "interaction_parameter_eV_per_shared_site": 0.327, "formation_energy_eV_per_atom": -2.687, "net_spin_moment_μB_per_atom": 0.0, "mean_sizes_of_spin_moments_in_atomic_spheres_μB": {"Cu": 0.88, "O": 0.06}, "density_g_per_cm3": 7.19, "volume_Å3_per_atom": 11.74, "volume_above_vegards_law_percent": 0.6, "mean_lengths_of_the_given_structures_bonds_Å": {"Cu–O": 1.98, "Ga–O": 1.97}}, "structure": {"cell": {"a": 5.504, "c": 13.432}, "sites": [["La", "6a", 0, 0, 0.25], [{"Cu": 0.375, "Ga": 0.625}, "6b", 0, 0, 0], ["O", "18e", 0.4513, 0, 0.25]], "relaxed_in": "r²SCAN", "starting_structure": "one between the relaxed LaCuO3 and LaGaO3, both begun in the structure of LaCuO3, which is a measured one from the Crystallography Open Database"}, "ground_state": {"method": "r²SCAN", "program": "dft", "energy_above_hull_meV_per_atom": 15}, "notes_on_the_results": {"notes": ["The cell didn't keep the structure that is given, since the atoms of one kind of site moved 0.19 Å together, so its values are those of a distorted form.", "The cell's spins were started in the antiferromagnetic order that was found for LaCuO3. No other start was tried, so a lower state may exist, and a real alloy's spins may be disordered. The mixing energy is taken from each end member's own lowest state, which for LaGaO3 has no moments.", "The structure is the supercell's average, in LaCuO3's symmetry, and the atoms lie up to 0.38 Å from its sites. A learned potential took the relaxation's first steps, and DFT finished it."]}, "run_times": {"this_property": ["r²SCAN single point, 9 runs: from 8 s (10 atoms, 108 k-points, spin-polarised) to 42 s (20 atoms, 108 k-points, spin-polarised, light settings) on 4 vCPUs (AMD EPYC), summing to 2.2 min.", "r²SCAN single point, 3 runs (20 atoms, 108 k-points, spin-polarised, light settings): 10 to 15 s each on 16 vCPUs (AMD EPYC), summing to 36 s.", "r²SCAN relaxation, 4 runs (10 atoms): from 6 s (196 k-points, spin-polarised, 5 steps) to 10 s (7×7×7 k-mesh, spin-polarised, 5 steps) on 16 vCPUs (AMD EPYC), summing to 30 s.", "r²SCAN single point with band energies, 2 runs (10 atoms, 7×7×7 k-mesh, spin-polarised): 7 s (bands at 25 k-points) and 9 s (bands at 177 k-points) on 16 vCPUs (AMD EPYC).", "The learned potential PET-MAD, first guess at the structure, which DFT may not use (10 atoms): 12 s on 4 vCPUs (AMD EPYC).", "r²SCAN single point, 2 runs (10 atoms): 9 s (80 k-points, spin-polarised) and 9 s (7×7×7 k-mesh) on 4 vCPUs (AMD EPYC).", "r²SCAN single point (80 atoms, 48 k-points, spin-polarised): 4.2 min on 16 vCPUs (AMD EPYC).", "r²SCAN relaxation (10 atoms, 80 k-points, 5 steps): 10 s on 4 vCPUs (AMD EPYC).", "r²SCAN relaxation (80 atoms, 3×3×3 k-mesh, spin-polarised, 5 steps): 3.4 min on 16 vCPUs (AMD EPYC).", "r²SCAN single point with band energies, 2 runs (10 atoms, 80 k-points): 7 s (bands at 15 k-points) and 9 s (bands at 61 k-points) on 4 vCPUs (AMD EPYC).", "r²SCAN single point with band energies, 3 runs (80 atoms, 48 k-points, spin-polarised): from 4.3 min (bands at 15 k-points) to 11 min (bands at 119 k-points) on 16 vCPUs (AMD EPYC), summing to 23 min.", "The learned potential PET-OMat, relaxations of the shaken end members, with the choice of their supercell (80 atoms): 47 s on 4 vCPUs (AMD EPYC).", "icet and the learned potential PET-OMat, search for a special quasirandom structure, and its relaxation to start DFT from (80 atoms): 71 s on 4 vCPUs (AMD EPYC).", "HSE06 single point with band energies (80 atoms, 8 k-points, bands at 2 k-points, spin-polarised): 4.0 min on 32 vCPUs (AMD EPYC).", "Together these used 11 vCPU-hours.", "Its runs, timed or not, include those on its pure end members."]}}